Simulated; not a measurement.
{"step": "Mo(CH2CHCHCH2)3* → Mo(CH2CHCHCH2)2(CH2CHCCH2)* + H*", "covered_by": "CO*, 16 in the cell, or 9.1 a nm²", "face": "Mo(110)", "about": "Part of a network of reactions for the thermal atomic layer deposition of Mo on itself. The slab was cut from the crystal at rev-vdW-DF2's lattice (a = 3.149 Å), and is 6.7 Å thick, with its lowest 50% of atoms held. In rev-vdW-DF2's tests of this slab with Cl, CO and an adatom, a finer k-mesh than the energies' moved an energy of adsorption by up to 0.03 eV (1.5%), a wider cell (where the site was the same) by 0.02 eV (0.8%), and more held layers by 0.02 eV (0.9%), where the percentages are of those energies' mean size. ", "method": "Plane-wave PAW DFT in our DFT code. rev-vdW-DF2 made the structures and vibrations, from starts that learned potentials proposed, and r²SCAN+rVV10, optB88-vdW and RPBE are single points on those structures. optB88-vdW is close kin to rev-vdW-DF2, so their agreement shows little. RPBE has no dispersion, so it binds large fragments too weakly, to the slab and to each other. A star marks what is adsorbed. Energies are electronic, with no zero-point energy unless they say so. PET-MAD ran with D3 dispersion. The slab is Mo100, with its lowest 50 atoms held, in a cell of 1.75 nm² by 27.5 Å, with a dipole correction. Its k-mesh is 2×2 shifted for structures and 3×3 for energies, which are extrapolated from a Gaussian smearing of 0.2 eV. Each energy had a search for lower electronic states. rev-vdW-DF2's also tested for a magnet, and the other methods have spin only where it found one. In a bond or a structure the slab's atoms are marked (s) and the layer's (l), and z is from the slab's highest atom under the layer alone. Atoms count as bonded within 1.22 times the sum of their covalent radii plus 0.1 Å, and hollows of different stacking aren't told apart. Wavenumbers are with the slab held still, so by the reduced mass the stretch of a bond to one of its atoms is too low, by up to about half where that atom is much the lighter. The layer is held still too, so the stretch of a heavy atom's bond to one of its light atoms can be several times too low. The layer's copies are spectators, and whatever the equation names is added to them. Every structure has that same count, which stay whole on the slab but are arranged anew, and its energy is taken against the layer alone, as its own search arranged it, which needn't be the lowest way. What is added can squeeze the spectators into the rest of a small cell, which can cost more than on a wide face at this coverage. Only a metal atom that is added, bare or in a complex, may bond to spectators, and not if one of its ligands is their like. Any other bond to one counts as another species, and so as another step. Whether such a layer would form, or last at a process's temperature, isn't tested here. Each reactant and product is at its lowest found, in a cell of its own with the whole layer. But Mo(CH2CHCHCH2)3* was sought by landing the free molecule, so a lower form may lie behind a barrier. A path may pass through such a form, and the values still count from the given one.", "the_layer_alone_in_rev-vdW-DF2": {"copies_by_their_bonds": {"C to 1 Mo": 5, "C to 3 Mo": 4, "C to 2 Mo": 3, "C to 2 Mo; O to 1 Mo": 2, "C to 3 Mo; O to 1 Mo": 1, "C to 4 Mo; O to 2 Mo": 1}}, "search": "The learned potential PET-MAD began 18 scans and 40 guesses with the bonds half made, tried tops in 64 further arrangements of the spectators, and refined the lowest. A further search put DFT's top on the clean face among the spectators. DFT tried only the lowest few paths, and a lower one may exist. Moves between sites, of the spectators too, are taken to be faster than the step.", "known_errors": ["Against 15 barriers of small molecules on Ru, Rh, Ir and NiAl, derived from measurements (three are those of functionals that match molecular beams, one of them RPBE), the mean absolute error was 0.41 eV (46% of the mean size) in rev-vdW-DF2, 0.50 (55%) in r²SCAN+rVV10, 0.35 (39%) in optB88-vdW and 0.16 (18%) in RPBE. On average rev-vdW-DF2 put the 7 from the gas 0.56 eV (77%) too low, the 5 splittings on the surface 0.29 eV (31%) too low and the 3 recombinations 0.28 eV (22%) too high. In rev-vdW-DF2, 29 differences between them of over 0.2 eV (0.87 on average) were 58% off, and 86% had the right sign. So rev-vdW-DF2 missed our pass mark (0.2 eV and 25%, with differences under 50% off and 85% right in sign). RPBE met it. Trends between faces are barely tested. No measured case had a halogen, a precursor or a large ligand, or was on Mo or a silicide.", "In all 26 whole reactions that were checked against tabulated enthalpies (of metal halides, carbonyls and RuO₄), all four methods put the way from the gaseous precursor to the film too far uphill, by a mean 1.6 to 1.9 eV a molecule (47% to 57% of the mean size). Their spread doesn't show this error, and how it's shared among the steps is unknown.", "That check is of clean faces. Among spectators only two values were checked, water's binding among O on Ru and CO's barrier to burning among O on Rh (with 0.44 of a layer, against the measured 0.5), and the mean absolute error was 0.18 eV (20% of the mean size) in rev-vdW-DF2, 0.33 (37%) in r²SCAN+rVV10, 0.18 (21%) in optB88-vdW and 0.27 (30%) in RPBE. These are too few for a pass.", "A lower arrangement may exist. A fragment that is no step's reactant has seldom had such a start.", "Of 161 random states and tops on covered faces, a search twice as long from another seed found one lower by over 0.1 eV for 29 (18%), by 1.12 eV at most, and only a higher one for 25. It found one for 1 of the 2 that had none.", "In 14 random cases with no spin in the narrower cells, VASP's r²SCAN+rVV10 gave the saddles' heights over their two ends within 0.008 eV of this program's on average (1.0% of their mean size), and 0.04 eV at worst."], "outcome": "The top is a saddle that was converged on DFT's forces, with a negative curvature along its mode. DFT relaxations from its two sides gave the structures before and after it. Those could stop at 0.05 eV/Å, so either may be a shelf and no true minimum.", "top_above_the_reactants_eV": {"covered": {"rev-vdW-DF2": 1.14, "r²SCAN+rVV10": 0.94, "optB88-vdW": 1.55, "RPBE": 3.9, "range": "2.96 eV, 157% of their mean size (0.61 eV without RPBE)"}, "clean": {"rev-vdW-DF2": 0.52, "r²SCAN+rVV10": 0.56, "optB88-vdW": 0.55, "RPBE": 0.55}}, "top_above_the_free_molecule_eV": {"covered": {"rev-vdW-DF2": 0.08, "r²SCAN+rVV10": -0.3, "optB88-vdW": 0.21, "RPBE": 3.57, "range": "3.87 eV, 372% of their mean size (0.51 eV without RPBE)", "signs": "differ"}, "clean": {"rev-vdW-DF2": -6.42, "r²SCAN+rVV10": -7.16, "optB88-vdW": -5.83, "RPBE": -3.09}}, "rise_of_the_top_from_the_clean_face_eV": {"rev-vdW-DF2": 6.5, "r²SCAN+rVV10": 6.86, "optB88-vdW": 6.04, "RPBE": 6.66, "range": "0.82 eV, 13% of their mean size (0.82 eV without RPBE)", "signs": "agree"}, "rates": {"about": "By transition-state theory, at kT/h over the highest in free energy of the top and the two sides, with no tunnelling, diffusion or count of equivalent paths. Where two fragments meet, a constant is per site, and is to be multiplied by both coverages. The adsorbate's atoms vibrate harmonically on a rigid slab, with imaginary modes and those under 50 cm⁻¹ raised to that, which understates the entropy of what is loosely bound. They leave out the layer's own vibrations and the entropy of its arrangements. The products apart have no energy here, so no rise to them is counted.", "°C": [200, 300, 400], "forward": {"rev-vdW-DF2_zero_point_change_to_the_top_eV": -0.36, "rev-vdW-DF2_prefactor_over_the_top_at_300_°C_per_s": "8.3e+10", "log10_rate_constant_per_s": {"rev-vdW-DF2": [2.6, 4.1, 5.2], "r²SCAN+rVV10": [4.7, 5.8, 6.6], "optB88-vdW": [-1.7, 0.5, 2.1], "RPBE": [-26.8, -20.1, -15.5], "range": [31.5, 25.9, 22.1], "range_without_RPBE": [6.4, 5.3, 4.5]}}, "from_the_gas": {"about": "Of an ideal gas that is trapped at every collision, and then either leaves or takes this step, on 15 sites a nm². It assumes a free way to where the path begins, which may be a ready hole in the layer, so the real chance may be orders of magnitude lower.", "collisions_per_site_and_s_at_10_Pa": [5000.0, 4600.0, 4200.0], "log10_chance_per_collision_if_the_way_in_is_free": {"rev-vdW-DF2": [-3.8, -4.0, -4.1], "r²SCAN+rVV10": [-0.2, -0.7, -1.3], "optB88-vdW": [-5.2, -5.1, -5.1], "RPBE": [-41.0, -34.7, -30.3], "range": [40.8, 34.0, 29.0], "range_without_RPBE": [5.0, 4.4, 3.8]}}}, "in_rev-vdW-DF2": {"apart": {"Mo(CH2CHCHCH2)3*": "it lies clear of the slab"}, "along_the_path": {"before": {"eV_against_the_top_on_the_structures_mesh": -0.61, "parting_C27–H28_Å": 1.12, "bonded": "C to 3 Mo (×2); H to 1 Mo (×2); C to 1 Mo (×3); C to 2 Mo"}, "top": {"eV_against_the_top_on_the_structures_mesh": 0.0, "parting_C27–H28_Å": 1.67, "bonded": "C to 3 Mo (×2); H to 1 Mo; C to 1 Mo (×3); C to 2 Mo; H to 2 Mo"}, "after": {"eV_against_the_top_on_the_structures_mesh": -0.1, "parting_C27–H28_Å": 2.11, "bonded": "C to 3 Mo (×2); H to 1 Mo (×2); C to 1 Mo (×4); H to 2 Mo"}}, "at_the_top": {"bonds_to_the_slab_Å": {"C2–Mo(s)": [2.38, 2.38, 2.4], "H3–Mo(s)": [2.04], "C5–Mo(s)": [2.39], "C7–Mo(s)": [2.51, 2.66], "C9–Mo(s)": [2.31], "C27–Mo(s)": [2.12], "H28–Mo(s)": [1.83, 2.15], "C29–Mo(s)": [2.27, 2.33, 2.5]}, "own_bonds_Å": {"Mo1–C5": 2.21, "C2–C5": 1.49, "Mo1–C7": 2.28, "C5–C7": 1.49, "Mo1–C9": 2.16, "C7–C9": 1.47, "Mo1–C12": 2.19, "Mo1–C15": 2.26, "C12–C15": 1.44, "Mo1–C17": 2.25, "C15–C17": 1.41, "Mo1–C19": 2.14, "C17–C19": 1.45, "Mo1–C22": 2.24, "C22–C25": 1.46, "C25–C27": 1.38, "C27–C29": 1.49}, "bader_charge_e": -0.82, "bader_charges_e": {"Mo1": 1.41, "C2": -0.43, "C5": -0.28, "C7": -0.31, "C9": -0.44, "C12": -0.22, "C15": -0.11, "C17": -0.12, "C19": -0.26, "C22": -0.23, "C25": -0.0, "C27": -0.3, "C29": -0.47}, "work_function_eV": {"the_layer_alone": 6.41, "with_it": 5.17}, "wavenumbers_cm-1": "877i 46 64 82 99 112 138 175 202 220 232 255 266 292 326 339 353 358 369 382 394 411 426 434 449 465 480 485 498 506 543 575 582 640 645 693 717 740 786 831 833 846 850 873 900 901 907 939 952 964 996 1013 1018 1038 1039 1056 1070 1080 1116 1122 1152 1225 1229 1278 1279 1296 1306 1332 1345 1360 1406 1420 1430 1456 1459 1579 2540 2740 2769 2884 2964 2970 2983 2992 3005 3007 3051 3061 3070 3085 3087 3101 3133", "to_the_nearest_spectators_Å": ["H6–O(l) 2.05", "H4–O(l) 2.18", "H31–C(l) 2.23"], "structure_Å": "Mo1 0.00 0.00 3.98; C2 1.72 -0.84 1.58; H3 1.82 0.28 1.76; H4 2.61 -1.27 2.08; C5 0.53 -1.34 2.30; H6 0.61 -2.33 2.74; C7 -0.82 -0.79 2.01; H8 -1.71 -1.37 2.30; C9 -0.88 0.67 2.13; H10 -1.80 1.17 2.44; H11 -0.04 1.31 1.79; C12 1.81 -0.84 4.89; H13 2.80 -0.47 4.64; H14 1.73 -1.93 4.79; C15 1.11 -0.16 5.95; H16 1.59 0.69 6.43; C17 -0.26 -0.34 6.19; H18 -0.75 0.40 6.83; C19 -1.11 -1.19 5.38; H20 -2.19 -1.11 5.52; H21 -0.79 -2.20 5.10; C22 0.13 2.23 4.15; H23 0.27 2.37 5.23; H24 -0.86 2.59 3.85; C25 1.23 2.83 3.40; H26 2.13 3.00 4.01; C27 1.37 3.22 2.09; H28 -0.09 3.46 1.33; C29 2.57 3.93 1.58; H30 3.47 3.37 1.92; H31 2.68 4.95 2.02; Mo(s) 0.24 -1.78 -0.03; Mo(s) 2.95 -1.86 -0.22; Mo(s) 1.98 0.69 -0.23; Mo(s) -0.76 0.72 -0.18; Mo(s) 1.13 3.21 -0.01; Mo(s) -1.61 3.26 -0.17; Mo(s) 2.87 5.81 -0.02; Mo(s) 3.87 3.22 -0.23; O(l) -0.59 -3.99 2.83; O(l) 4.60 -1.74 2.83; C(l) 1.92 6.95 1.39"}}, "notes": ["Mo(CH2CHCHCH2)3* is bound differently on the clean face (Mo to 4 Mo; C to 3 Mo (×5); H to 1 Mo (×6); C to 1 Mo (×5); C to 2 Mo), so the two faces' values are of unlike states.", "The two faces' tops are bound in unlike ways, so their difference includes a change of path."], "doubts": ["The barrier to getting through the layer from the gas has no estimate here, and may be what limits this step.", "Some of these results are doubtful; see the notes after them."], "notes_on_the_results": {"doubts": ["Mo(CH2CHCHCH2)3* had the program's warning on its electronic state: density in vacuum.", "Mo(CH2CHCHCH2)3* has no bond to the surface, but a Bader charge of +0.67 e in rev-vdW-DF2. The energy of such a transfer of charge depends on the cell's area, and these functionals tend to overstate it.", "In rev-vdW-DF2 1 of 7 starts of Mo(CH2CHCHCH2)3* on the clean face didn't stay as they were. The lowest of those became Mo(CH2CHCHCH2)2(CH2CHCHCH)* + H*, 3.44 eV above the given state, which may be short-lived."]}, "run_times": ["a search for a fragment's layers with the learned potential PET-MAD (166 atoms): 9,360 s on 16 vCPUs (AMD EPYC).", "anneals by molecular dynamics, and relaxations with a learned potential, and not DFT (132 atoms): 78 s on one shared H100.", "relaxations with a learned potential, and not DFT (132 atoms): 2 s on one shared H100.", "rev-vdW-DF2 relaxation of a slab in our DFT code, 4 runs (132 atoms): 332 to 587 s each on 16 vCPUs (AMD EPYC, Intel Xeon).", "rev-vdW-DF2 single point on a slab in our DFT code, with a search for lower electronic states, 2 runs (132 atoms): 164 to 453 s each on 16 vCPUs (AMD EPYC, Intel Xeon).", "a search for a fragment's poses with the learned potential PET-MAD (131 atoms): 1,728 s on 16 vCPUs (Intel Xeon).", "a search for a step's saddles with the learned potential PET-MAD, 3 runs (131 to 163 atoms): 2,229 to 4,448 s each on 16 vCPUs (AMD EPYC, Intel Xeon).", "a search for a fragment's poses among spectators with the learned potential PET-MAD (163 atoms): 2,201 s on 16 vCPUs (AMD EPYC).", "rev-vdW-DF2 search for a saddle and its ends in our DFT code, with the learned potential PET-MAD choosing the steps, 2 runs (163 atoms): 2,458 to 3,386 s each on 16 vCPUs (Intel Xeon).", "a run of our DFT code that needed more memory, 2 runs (132 to 163 atoms): 203 to 433 s each on 16 vCPUs (AMD EPYC, Intel Xeon).", "rev-vdW-DF2 single point on a slab in our DFT code, with a search for lower electronic states, 2 runs (132 to 163 atoms): 355 to 1,333 s each on 32 vCPUs (AMD EPYC, Intel Xeon).", "r²SCAN+rVV10 single point on a slab in our DFT code, with a search for lower electronic states, 2 runs (132 to 163 atoms): 353 to 700 s each on 16 vCPUs (AMD EPYC, Intel Xeon).", "optB88-vdW single point on a slab in our DFT code, with a search for lower electronic states, 2 runs (132 to 163 atoms): 203 to 403 s each on 16 vCPUs (Intel Xeon).", "RPBE single point on a slab in our DFT code, with a search for lower electronic states, 2 runs (132 to 163 atoms): 213 to 350 s each on 16 vCPUs (Intel Xeon).", "rev-vdW-DF2 force constants of an adsorbate by finite differences in our DFT code, 6 runs (163 atoms): 1,503 to 4,609 s each on 16 vCPUs (AMD EPYC, Intel Xeon)."]}